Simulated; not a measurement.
{"formula": "Sr2CaSnSe4", "space_group": "P2/m", "property": "effective masses", "method": {"name": "r²SCAN+rVV10 without spin–orbit coupling or phonons, as the bare bands' conductivity masses, averaged over each edge's carriers at 300 K", "program": "The DFT code and BoltzTraP2 26.3.1", "known_error": "In our tests against HSE06 with spin–orbit coupling, r²SCAN's mean masses were 8% off for the electrons of 12 semiconductors and 13% off for the holes of nine, which were mostly too light."}, "notes": ["A carrier's mass is the harmonic mean over directions.", "The distance to the next band is the least at one k-point, among the states within 0.1 eV of the edge.", "Spin–orbit coupling on its heavy atoms can change the masses markedly.", "Coordinates of k are in the reciprocal axes of the conventional cell.", "The remaining notes are on the crystal's structure and ground state.", "The gap in r²SCAN+rVV10 is typically 20 to 30% too narrow, by our tests."], "caution": "Some of these results are doubtful; see the notes after them.", "values": {"electron_mass_mₑ": 0.42, "electron_masses_by_direction_mₑ": {"along b": 0.32, "at 5° from [101]": 0.38, "at 6° from [10−1]": 0.73}, "electron_density_of_states_mass_mₑ": 0.72, "effective_density_of_conduction_states_at_300_K_per_cm3": 1.5e+19, "conduction_bottom_at": "Γ", "distance_to_the_next_conduction_band_eV": 0.0, "hole_mass_mₑ": 0.76, "hole_masses_by_direction_mₑ": {"at 12° from the normal to the ab plane": 0.43, "along b": 0.9, "at 12° from a": 1.8}, "hole_density_of_states_mass_mₑ": 0.8, "effective_density_of_valence_states_at_300_K_per_cm3": 1.8e+19, "valence_top_at": "zone-boundary point k = (0, 0, 0.5)", "distance_to_the_next_valence_band_eV": 1.1}, "structure": {"cell": {"a": 7.47, "b": 4.32, "c": 7.512, "beta": 109.41}, "sites": [["Sr", "1a", 0, 0, 0], ["Sr", "1f", 0, 0.5, 0.5], ["Ca", "1e", 0.5, 0.5, 0], ["Sn", "1g", 0.5, 0, 0.5], ["Se", "2m", 0.2611, 0, 0.7567], ["Se", "2n", 0.2586, 0.5, 0.2489]], "relaxed_in": "r²SCAN+rVV10", "starting_structure": "a calculated one from the Alexandria database"}, "ground_state": {"method": "r²SCAN+rVV10", "program": "dft", "energy_above_hull_meV_per_atom": 43, "magnetic_order": "none"}, "notes_on_the_results": {"notes": ["HSE06 puts the conduction bottom at zone-boundary point k = (0.5, 0, 0), so the electrons' masses may differ from these.", "With spin–orbit coupling the conduction bottom is at the zone-boundary point k = (0.5, 0, 0), so the electrons' masses may differ from these."]}, "run_times": {"this_property": ["r²SCAN+rVV10 single point with band energies, 5 runs (8 atoms, 48 k-points): from 10 s (bands at 72 k-points) to 21 s (bands at 320 k-points) on 16 vCPUs (AMD EPYC), summing to 70 s.", "r²SCAN+rVV10 single point with band energies (8 atoms, 48 k-points, bands at 37 k-points): 17 s on 4 vCPUs (AMD EPYC).", "BoltzTraP2, band interpolation and Boltzmann transport (8 atoms, 3 bands, 602 irreducible k-points): 31 s on 4 vCPUs (AMD EPYC).", "Together these used 22 vCPU-minutes."]}}